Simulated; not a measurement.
{"formula": "Mn4AuGaN2", "space_group": "P-6m2", "property": "plasma frequency and Fermi velocity", "method": {"name": "r²SCAN", "program": "The DFT code and BoltzTraP2 26.3.1", "known_error": "In our tests on 28 metals, its plasma frequencies missed the measured ones by 13% in the median and were mostly too high, most of all in the magnets Fe and FeSn, at 1.7 and 2.6 times the measured."}, "notes": ["BoltzTraP2 interpolated the bands from 1180 irreducible k-points. The sums over the Fermi surface are at 300 K, without spin–orbit coupling, averaged over magnetic domains. The plasma frequency is Drude's, unscreened. All electrons are taken to have one mean free path λ, which isn't calculated. Correlations that make electrons heavier are left out.", "These are the figures of the magnetic order that is given, and can change much with that order.", "The remaining notes are on the crystal's structure and ground state.", "r²SCAN can give a metal moments that are too large, or that the real one lacks, and can choose the wrong order.", "r²SCAN's large moments on Mn made several metals' volumes over 5% too large in our tests."], "caution": "The crystal's structure or ground state is in some doubt; see the notes after the results.", "structure": {"cell": {"a": 2.975, "c": 13.221}, "sites": [["Mn", "2g", 0, 0, 0.3406], ["Mn", "2h", "1/3", "2/3", 0.1669], ["Au", "1a", 0, 0, 0], ["Ga", "1d", "1/3", "2/3", 0.5], ["N", "2i", "2/3", "1/3", 0.2532]], "relaxed_in": "r²SCAN", "starting_structure": "a calculated one from the Open Quantum Materials Database"}, "values": {"plasma_frequency_eV": 2.73, "rms_fermi_velocity_1e5_m_per_s": 2.97, "resistivity_times_mean_free_path_1e-16_ohm_m2": 22.5, "lowest_plasma_frequency_eV": 1.38, "highest_plasma_frequency_eV": 3.19, "resistivity_times_mean_free_path_along_best_axis_1e-16_ohm_m2": 17.0, "resistivity_times_mean_free_path_along_worst_axis_1e-16_ohm_m2": 63.9}, "ground_state": {"method": "r²SCAN", "program": "dft", "energy_above_hull_meV_per_atom": 73, "magnetic_order": "antiferromagnetic"}, "notes_on_the_results": {"notes": ["The plasma frequency is 3.19 eV in the ab plane and 1.38 along c, with a root mean square of 2.73. On their own k-mesh, these sums have 0.41 states per eV and atom at the Fermi level.", "The resistivity times λ is 17.0 × 10⁻¹⁶ Ω m² in the ab plane and 63.9 along c, with a harmonic mean of 22.5.", "The remaining notes are on the crystal's structure and ground state.", "In its magnetic order, a distortion strains the crystal by up to 1.4% and shifts atoms by up to 0.08 Å, which is averaged out in the structure that is given."]}, "run_times": {"this_property": ["r²SCAN single point with band energies, 8 runs (16 atoms, 648 k-points, spin-polarised): from 30 s (bands at 82 k-points) to 2.0 min (bands at 462 k-points) on 16 vCPUs (AMD EPYC), summing to 12 min.", "BoltzTraP2, band interpolation and Boltzmann transport, 4 runs (16 atoms, 12 bands): from 4 s (82 irreducible k-points) to 10 s (1,180 irreducible k-points) on 4 vCPUs (AMD EPYC), summing to 24 s.", "Together these used 3.1 vCPU-hours."]}}